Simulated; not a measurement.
{"formula": "RbTi2Br6", "space_group": "C2/m", "property": "relaxed structure and formation energy", "method": {"name": "r²SCAN+U+rVV10 (U = 1.4 eV on Ti)", "program": "dft", "known_error": "On oxides and halides with a U in our tests, it missed measured formation enthalpies by 0.03 eV per atom and volumes by 2% on average. Its competing phases and elements may have used any of our builds. Put on one zero, their energies agreed within 0.13 meV per atom in nine of ten, but about one magnetic run in fifty ended in another state."}, "notes": ["A learned potential took the relaxation's first steps, and DFT finished it. No distortion of lower symmetry was looked for, except any that an order of spins or orbitals brings, so the crystal may be unstable against one.", "The hull is built from a list of measured and predicted phases of these elements, in the same method. Most of those were relaxed by a learned potential and then loosely by DFT, which in a few left the potential's cell as it was.", "The energies of the metals with a U, and of O₂, F₂ and Cl₂, each have a shift that is fitted to measured formation enthalpies.", "A label such as Br1 counts that element's sites, in the structure's order.", "The formation energy is relative to bcc Rb, Ti's fitted energy and solid Br₂.", "Our list of phases has no other structure of this formula, so none was compared.", "In our tests on five chlorides and bromides, the gap in r²SCAN with a U was up to 1.5 eV too narrow.", "r²SCAN+U+rVV10 can choose the wrong magnetic order, or give one to a crystal that really has none.", "With a U, an order of the d orbitals can distort a crystal far more than it really does."], "caution": "Some of these results are doubtful; see the notes after them.", "values": {"formation_energy_eV_per_atom": -1.554, "energy_above_hull_meV_per_atom": 37, "band_gap_eV": 0.41, "gap_is_direct": false, "least_direct_gap_eV": 0.47, "density_g_per_cm3": 3.62, "volume_Å3_per_atom": 33.64, "magnetic_order": "ferromagnetic", "kind_of_order_is_decided_in_this_method": false, "net_moment_μB_per_formula_unit": 3.0, "dimensions_of_bonding": 3, "is_polar": false, "nearest_neighbours_Å": {"Ti–Br": 2.61, "Rb–Br": 3.35}, "neighbours": {"Rb": "6 Br (4 at 3.35 and 2 at 3.40 Å)", "Ti": "6 Br (2 at 2.61, 2 at 2.66 and 2 at 2.67 Å) [TiBr₆ octahedron, angles 83 to 96°]", "Br1": "2 Ti at 2.61 Å (88° apart) and 1 Rb at 3.40 Å", "Br2": "2 Ti at 2.66 and 2.67 Å (97° apart) and 1 Rb at 3.35 Å"}, "shortest_distances_of_other_pairs_Å": {"Ti–Ti": 3.63}, "lowest_mixture_of_other_formulas": [{"formula": "Rb3Ti2Br9", "space_group": "Cmc2_1", "share_of_atoms": 0.518, "formation_energy_eV_per_atom": -1.718, "structure_is_by_analogy": true}, {"formula": "TiBr2", "space_group": "P-3m1", "share_of_atoms": 0.333, "formation_energy_eV_per_atom": -1.465, "structure_is_from": "the Materials Project"}, {"formula": "TiBr3", "space_group": "P-1", "share_of_atoms": 0.148, "formation_energy_eV_per_atom": -1.432, "structure_is_from": "the Materials Project"}], "energy_above_that_mixture_meV_per_atom": 37}, "structure": {"cell": {"a": 6.759, "b": 11.448, "c": 7.827, "beta": 90.95}, "sites": [["Rb", "2a", 0, 0, 0], ["Ti", "4h", 0, 0.3413, 0.5], ["Br", "4i", 0.3695, 0, 0.71], ["Br", "8j", 0.1695, 0.1751, 0.3133]], "relaxed_in": "r²SCAN+U+rVV10 (U = 1.4 eV on Ti)", "before_relaxation": {"source": "a calculated one from the Alexandria database", "space_group": "P-31m", "cell": {"a": 6.651, "c": 8.151}, "sites": [["Rb", "1a", 0, 0, 0], ["Ti", "2d", "1/3", "2/3", 0.5], ["Br", "6k", 0.3525, 0, 0.3134]]}}, "notes_on_the_results": {"notes": ["The crystal's relaxation began in space group P-31m with 9 atoms in the primitive cell, and didn't keep that symmetry.", "Through its 6 Br, Ti shares edges with 3 Ti. That count leaves out Rb.", "The magnetic order is undecided, since the lowest states are too close to rank with confidence.", "Occupations of the d shells' natural orbitals, out of 1 for each spin, with U = 1.4 eV on Ti: Ti, majority 0.99, 0.57, 0.21, 0.18, 0.07 and minority 0.18, 0.17, 0.06, 0.05 × 2.", "The electrons with a U may settle in several states, and this is the lowest that a search found in this cell. The orbitals with a U have less symmetry than the starting structure, and the atoms were free to follow.", "The band gap is indirect, from the zone-boundary point k = (0.5, 0.5, 0) to the zone-boundary point k = (0, 0, 0.5). Both edges of the gap belong to the majority spin. The least direct gap within one spin lies at the zone-boundary point k = (0, 0, 0.5). Here k is in the reciprocal axes of the conventional cell."]}, "run_times": {"relaxation_and_ground_state": ["The learned potential PET-MAD, first guess at the structure, which DFT may not use (9 atoms): 10 s on 4 vCPUs (Intel Xeon).", "r²SCAN+U+rVV10 single point, 5 runs (9 atoms, spin-polarised): from 42 s (48 k-points) to 2.2 min (36 k-points) on 4 vCPUs (Intel Xeon), summing to 6.6 min.", "r²SCAN+U+rVV10 search for the lowest filling of the orbitals, 3 runs (9 atoms, 12 k-points, spin-polarised, light settings): 33 s to 5.2 min each on 4 vCPUs (Intel Xeon), summing to 9.8 min.", "r²SCAN+U+rVV10 single point, 8 runs (9 atoms): from 12 s (60 k-points, light settings) to 58 s (60 k-points, spin-polarised, light settings) on 4 vCPUs (Intel Xeon), summing to 3.7 min.", "r²SCAN+U+rVV10 single point, 16 runs (spin-polarised): from 8 s (9 atoms, 108 k-points, light settings) to 20 s (18 atoms, 48 k-points, light settings) on 16 vCPUs (Intel Xeon), summing to 3.7 min.", "r²SCAN+U+rVV10 relaxation, 5 runs (spin-polarised): from 13 s (9 atoms, 144 k-points, 2 steps) to 29 s (9 atoms, 60 k-points, 5 steps) on 16 vCPUs, summing to 1.7 min.", "r²SCAN+U+rVV10 single point with band energies, 3 runs (9 atoms, 144 k-points, spin-polarised): from 11 s (bands at 15 k-points) to 41 s (bands at 38 k-points) on 16 vCPUs (Intel Xeon), summing to 66 s.", "Together these used 3.1 vCPU-hours."]}}